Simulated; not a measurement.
{"formula": "PbTe", "space_group": "P6_3/mmc", "property": "phonon spectrum", "method": {"name": "harmonic phonons by finite displacements in r²SCAN+rVV10", "program": "Our DFT code for the forces and phonopy 4.13 for the interpolation, with our own scripts for the force constants and sums", "known_error": "In our tests of r²SCAN, 11 of 136 crystals with a measured structure had an imaginary mode, and in 7 crystals whose lowest mode was at 20i to 73i cm⁻¹, VASP's lay within 9 cm⁻¹ of it."}, "notes": ["The force constants are from frozen waves at 8 distinct wavevectors, on a superlattice that is at least 15 Å across.", "The LO–TO splitting is from Born charges and ε∞ found by perturbation theory in our DFT code with r²SCAN.", "The zone's boundary is listed only where a wave doubles the cell.", "The dispersion's lines are in the reciprocal axes of the conventional cell, and run from Γ up to the wave that doubles the primitive cell. A point with * is interpolated, which is least sure for the lowest branches, and can make a real mode imaginary. At ζ = 0 the longitudinal modes have their shift for that direction.", "A negative frequency is an imaginary one.", "The vibrations are calculated without spin–orbit coupling, which can shift them with such heavy atoms.", "The remaining notes are on the crystal's structure and ground state.", "Without spin–orbit coupling, the gap in r²SCAN+rVV10 of a compound of Pb, Bi or Po can be far wider than the real one, as it is in PbTe and Bi₂Te₃.", "With spin–orbit coupling a gap in r²SCAN+rVV10 is usually too narrow, so it needn't be nearer the real one than the gap without."], "caution": "Some of these results are doubtful; see the notes after them.", "structure": {"cell": {"a": 4.421, "c": 8.128}, "sites": [["Pb", "2c", "1/3", "2/3", 0.25], ["Te", "2a", 0, 0, 0]], "relaxed_in": "r²SCAN+rVV10", "starting_structure": "a calculated one from the Alexandria database"}, "values": {"has_imaginary_modes": true, "most_imaginary_frequency_cm-1": -57, "most_imaginary_at": "Γ", "highest_frequency_cm-1": 123, "optical_frequencies_at_gamma_cm-1": [-57, 56, 56, 69, 69, 70, 70, 96, 119], "frequencies_at_zone_boundary_cm-1": {"M": [-14, 26, 46, 52, 56, 59, 66, 82, 84, 86, 90, 110], "A": [34, 34, 34, 34, 64, 64, 77, 77, 77, 77, 122, 122], "L": [37, 37, 45, 45, 65, 65, 78, 78, 94, 94, 98, 98]}, "dispersion_cm-1": {"(ζ, 0, 0)": {"ζ = 0": [-57, 0, 0, 0, 56, 56, 69, 69, 70, 96, 113, 119], "ζ = 1/8*": [-36, 14, 21, 27, 54, 55, 70, 71, 72, 90, 112, 119], "ζ = 1/4*": [23, 27, 49, 50, 52, 56, 67, 73, 77, 82, 107, 118], "ζ = 3/8*": [26, 26, 48, 53, 56, 57, 69, 71, 83, 88, 93, 113], "ζ = 1/2": [-14, 26, 46, 52, 56, 59, 66, 82, 84, 86, 90, 110]}, "(ζ, ζ, 0)": {"ζ = 0": [-57, 0, 0, 0, 56, 56, 69, 69, 70, 96, 113, 119], "ζ = 1/6": [30, 32, 49, 53, 58, 61, 61, 73, 79, 82, 110, 110], "ζ = 1/4*": [36, 40, 44, 48, 55, 71, 76, 76, 79, 88, 97, 102], "ζ = 1/3": [34, 34, 41, 58, 58, 79, 80, 81, 81, 88, 92, 92], "ζ = 1/2": [-14, 26, 46, 52, 56, 59, 66, 82, 84, 86, 90, 110]}, "(0, 0, ζ)": {"ζ = 0": [0, 0, 0, 56, 56, 69, 69, 70, 70, 96, 112, 119], "ζ = 1/8*": [9, 9, 18, 53, 53, 71, 71, 71, 71, 93, 113, 120], "ζ = 1/4*": [18, 18, 34, 47, 47, 73, 73, 74, 74, 85, 116, 122], "ζ = 3/8*": [27, 27, 41, 41, 50, 76, 76, 76, 77, 77, 120, 123], "ζ = 1/2": [34, 34, 34, 34, 64, 64, 77, 77, 77, 77, 122, 122]}}, "density_of_states": {"bin_width_cm-1": 10, "percent_of_modes": [0, 1, 7, 9, 11, 15, 10, 18, 10, 6, 8, 4, 0], "percent_imaginary": 0.2}, "mean_frequency_cm-1": null, "zero_point_energy_meV_per_atom": null, "vibrational_entropy_J_per_K_mol_atoms": null, "isochoric_heat_capacity_J_per_K_mol_atoms": null}, "measured": ["Measured on PbTe (Fm-3m): highest zone-centre phonon 31.69 cm⁻¹ (300 K, zone-centre TO phonon).", "Measured on PbTe (rocksalt, Fm-3m): highest zone-centre phonon 25.81 cm⁻¹ (single crystal, 100 K, inelastic neutron scattering)."], "ground_state": {"method": "r²SCAN+rVV10", "program": "our DFT code", "energy_above_hull_meV_per_atom": 110, "magnetic_order": "none"}, "notes_on_the_results": {"notes": ["There are imaginary modes at 2 of the 8 wavevectors that were calculated. The lowest calculated mode is 57i cm⁻¹ at Γ. It has 62% of its kinetic energy on Te and 38% on Pb, and moves the atoms mostly along c. Te moves furthest. So the crystal would distort at 0 K, unless zero-point motion prevents it. Heat can make such a structure stable, which harmonic phonons can't show.", "The optical frequencies at Γ are without the shift of the longitudinal modes, which takes none above the highest.", "The sums over the modes don't count as values, since they need every mode to be real. With every imaginary mode, which is 0.2% of all, taken as a real one of the same size, the sums over the zone give a mean frequency of 66 cm⁻¹, a zero-point energy of 12.3 meV per atom, and at 298 K an entropy of 55.7 and a heat capacity of 24.7 J/(K·mol of atoms).", "The remaining notes are on the crystal's structure and ground state.", "The crystal lies 110 meV per atom above another structure of this formula, a measured one (COD 9011358) in space group Fm-3m.", "Spin–orbit coupling takes the ground state's density of states at the Fermi level from 0.00 to 0.11 per eV per atom."]}, "run_times": {"this_property": ["Our DFT code, r²SCAN+rVV10 single point (4 atoms, 648 k-points): 18 s on 4 vCPUs (Intel Xeon).", "Our DFT code, r²SCAN+rVV10 single point, 17 runs: from 6 s (4 atoms, 648 k-points) to 3.0 min (24 atoms, 108 k-points) on 16 vCPUs, summing to 17 min.", "Our DFT code, r²SCAN DFPT permittivity and Born charges with their ground state (4 atoms, 405 k-points, 1,089-point k-mesh for the density and further k-points of its own for the field's response): 25 s on 16 vCPUs (Intel Xeon).", "phonopy, phonon spectrum and thermal properties from given force constants (4 atoms): 1 s on 4 vCPUs (AMD EPYC).", "phonopy, phonon density of states from given force constants (4 atoms): 2 s on 4 vCPUs (AMD EPYC).", "phonopy, phonon dispersion from given force constants (4 atoms): 2 s on 4 vCPUs (AMD EPYC).", "Together these used 4.6 vCPU-hours."]}}